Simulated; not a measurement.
{"formula": "NaCl", "space_group": "Fm-3m", "property": "the electronic and static permittivities, Born charges and optical vibrations at Γ", "method": {"name": "the dielectric response, starting from the crystal as relaxed in PBE", "program": "our DFT code", "run_in": "PBE", "as_run": ["Our DFT code calculated the response to a field and the vibrations at Γ by perturbation theory in PBE, for the relaxed crystal."], "by_quantity": ["birefringence: PBE, of the electrons alone, at long wavelengths; in size", "refractive index: PBE, of the electrons alone, at long wavelengths"], "in_general": "Perturbation theory gives the electronic permittivity and, except in most magnets, the Born charges. Where it can't take the ground state's functional, another stands in. Harmonic vibrations give the ions' part. Against measurements, r²SCAN's electronic permittivity was typically 5% off (HSE06's 2%), at worst 31% high or 66% low, and the top frequency 3%. Across 120 crystals, r²SCAN's static permittivity was typically 4% off below 20, and 21% above. Our DFT code gives the electrons' response and force constants. A repeat uses VASP. Our own scripts take slopes where runs give only forces or Berry phases, impose symmetry and sum rules, find the modes, and apply Gonze and Lee's formulas."}, "notes": ["Our DFT code calculated the response to a field and the vibrations at Γ by perturbation theory in PBE, for the relaxed crystal."], "values": {"electronic_permittivity": 2.48, "static_permittivity": 6.6, "refractive_index": 1.575, "birefringence": 0, "lowest_optical_vibration_at_Γ_in_cm⁻¹": 151, "highest_vibration_at_Γ_without_the_longitudinal_shift_in_cm⁻¹": 151, "highest_vibration_at_Γ_with_the_longitudinal_shift_in_cm⁻¹": 246}, "structure": {"cell": {"a": 5.696}, "sites": [["Na", "4a", 0, 0, 0], ["Cl", "4b", 0.5, 0.5, 0.5]], "relaxed_in": "PBE", "starting_structure": "a measured one from the Crystallography Open Database"}, "notes_on_the_results": {"notes": ["Electronic permittivity ε∞, with the ions held: 2.48. Well below the gap and above the vibrations, the mean gives a refractive index of 1.575.", "Born charges in e, as means over directions: Na +1.11, Cl −1.11.", "Static permittivity, with the ions free and the cell held: 6.57. The ions' part comes from the vibration at 151 cm⁻¹, whose kinetic energy is 61% Na and 39% Cl.", "Optical vibrations at Γ, without the longitudinal shift, in cm⁻¹: 151* (×3). Those marked * are infrared-active. With the field that a long polar wave brings, the highest frequency in any direction is 246 cm⁻¹."]}, "run_times": {"this_calculation": ["Our DFT code, PBE DFPT Γ-point phonons, permittivity and Born charges with their ground state (2 atoms, 6×6×6 k-mesh, 6×6×6 k-mesh for the field's response in a reduced basis): 4 s on 4 vCPUs (Intel Xeon)."]}}